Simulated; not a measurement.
{"formula": "Y6Cu2S", "space_group": "P2_1/c", "property": "Bader charges", "method": {"name": "r²SCAN, with Bader's analysis of the density", "program": "our DFT code", "known_error": "In our tests on over 100 crystals, our DFT code's and VASP's mean charges of an element differed by 0.01 e in the median, and by about 0.3 e at most, in perchlorates, where our DFT code's match a calculation with all the electrons."}, "notes": ["Sites are numbered by element in the order of the structure's list, and are given only where an element's atoms differ by 0.05 e or more.", "A Bader charge is not an oxidation state: in a salt it's usually smaller, and in an alloy it also counts how the atoms share the space.", "Our own script averages the atoms' charges, and gives any maximum of the density on a bond between two like atoms of a non-metal or metalloid to those atoms.", "Electrons between the atoms, as in an electride, count as an atom's unless the density has a maximum there."], "caution": "The crystal's structure or ground state is in some doubt; see the notes after the results.", "structure": {"cell": {"a": 6.501, "b": 7.203, "c": 11.751, "beta": 121.24}, "sites": [["Y", "4e", 0.1029, 0.04, 0.2544], ["Y", "4e", 0.2425, 0.6719, 0.0693], ["Y", "4e", 0.4022, 0.1933, 0.0697], ["Cu", "4e", 0.3219, 0.109, 0.7621], ["S", "2a", 0, 0, 0]], "relaxed_in": "r²SCAN", "starting_structure": "a calculated one from the Alexandria database"}, "values": {"mean_charges_e": {"Y": 1.11, "Cu": -2.43, "S": -1.78}, "charges_of_unlike_sites_e": {"Y1": 1.23, "Y2": 0.92, "Y3": 1.17}, "mean_basin_volumes_Å3": {"Y": 22.9, "Cu": 35.8, "S": 26.2}}, "ground_state": {"method": "r²SCAN", "program": "our DFT code", "energy_above_hull_meV_per_atom": 31, "magnetic_order": "ferromagnetic", "kind_of_order_is_decided_in_this_method": false}, "notes_on_the_results": {"notes": ["The remaining notes are on the crystal's structure and ground state.", "The magnetic order is undecided, since a rougher run with opposed spins, which are slight within the atomic spheres, ended near or below parallel spins and wasn't followed up. DFT often gives a metal weak moments that the real one lacks, so this one's may not be real."]}, "run_times": {"this_property": ["Our DFT code, r²SCAN single point with Bader charges (18 atoms, 200 k-points, spin-polarised): 3.0 min on 16 vCPUs (Intel Xeon)."]}}